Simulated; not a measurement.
{"formula": "CaNiSn3", "space_group": "Cmmm", "property": "orbital make-up of the electronic states", "method": {"name": "r²SCAN, with Löwdin's projections of the states", "program": "our DFT code", "known_error": "In our tests on 61 crystals, our DFT code and VASP agreed within 0.05 eV on a centre and 1 point on a share nine times in ten, but another choice of orbitals often changes a share by 10 to 60% of itself, and typically moves a centre by 0.1 eV, or by 0.3 for an early metal's d and 0.7 for a metal's p."}, "notes": ["Our DFT code projects the states on free atoms' orbitals, made orthogonal by Löwdin's method, and our own script averages over energy, so counts and shares are approximate.", "A shell's centre is the mean energy of the middle 80% of its filled states, over all its element's atoms, and its marks are the means around their 10% and 90% points. Its count includes its share of the bonds, so a formally empty shell has one too.", "Energies are from the Fermi level, and states are counted down to −12 eV, or −17 for Sn 5s and Sn 5p. A shell may have gaps between its marks, so its centre is a mean and needn't be a level. Weight in a distant band can pull a mark far out, and the centre too.", "Densities of states are of both spins, and are converged to about 5%, except beside narrow peaks and in dips. Those at the Fermi level are averaged over about 0.1 eV, so beside a steep edge they take in its tail.", "The rest of the states lies in shells that aren't named, such as most elements' outer s, or in no orbital, as between the atoms. Most metals' empty p shells aren't projected on, so their neighbours' counts and shares take in part of that weight.", "The empty d shell of Ca is projected on for the shares, and not for the counts.", "The d shell of Ca is wide enough to take in part of the neighbours' states, so its weight at the Fermi level can be too high.", "These states are calculated without spin–orbit coupling, which would split Sn 5p."], "caution": "The crystal's structure or ground state is in some doubt; see the notes after the results.", "values": {"filled_shells": {"Ni 3d": {"electrons_per_atom": 9.0, "centre_eV": -1.95, "lower_mark_eV": -3.0, "upper_mark_eV": -0.9}, "Sn 5s": {"electrons_per_atom": 1.5, "centre_eV": -7.56, "lower_mark_eV": -9.9, "upper_mark_eV": -3.4}, "Sn 5p": {"electrons_per_atom": 3.0, "centre_eV": -2.9, "lower_mark_eV": -7.1, "upper_mark_eV": -0.7}}, "states_at_the_fermi_level_per_eV_per_atom": 0.32, "mean_states_per_eV_per_atom_in_ranges_from_the_fermi_level": {"−1.5 to 0 eV": 0.66, "−0.3 to 0 eV": 0.38, "0 to 0.3 eV": 0.29, "0 to 1.5 eV": 0.31}, "shares_at_the_fermi_level_percent": {"Sn 5p": 50, "Ni 3d": 23, "Ca 3d": 17, "Sn 5s": 5, "the rest": 5}, "states_at_the_fermi_level_per_eV_per_atom_of_its_element": {"Ca 3d": 0.28, "Ni 3d": 0.37, "Sn 5s": 0.028, "Sn 5p": 0.26}}, "structure": {"cell": {"a": 4.463, "b": 23.967, "c": 4.479}, "sites": [["Ca", "4i", 0, 0.1684, 0], ["Ni", "4j", 0, 0.3896, 0.5], ["Sn", "4i", 0, 0.4401, 0], ["Sn", "4j", 0, 0.0602, 0.5], ["Sn", "4j", 0, 0.2864, 0.5]], "relaxed_in": "r²SCAN", "starting_structure": "a calculated one from the Alexandria database"}, "ground_state": {"method": "r²SCAN", "program": "our DFT code", "energy_above_hull_meV_per_atom": 0, "magnetic_order": "none"}, "notes_on_the_results": {"notes": ["Within 1.5 eV of the Fermi level the density of states, per eV and atom and averaged over about 0.1 eV, is highest (1.11) at the lower end of that range. Within 1.5 eV of the Fermi level it is lowest (0.24) at +0.85 eV.", "The remaining notes are on the crystal's structure and ground state.", "Learned potentials relaxed some other structures of this formula and put them higher, and DFT didn't calculate them, so one may still be lower."]}, "run_times": {"this_property": ["Our DFT code, r²SCAN single point with density of states, 2 runs (10 atoms, 8×8×8 k-mesh, 15×15×15 k-mesh for the density of states): 60 to 63 s each on 16 vCPUs (AMD EPYC).", "Of these, the runs added for the analysis of the shells (methods run: r²SCAN) used 17 vCPU-minutes.", "Of these, the runs added for the analysis of the Fermi level (methods run: r²SCAN) used 16 vCPU-minutes.", "A calculation may also rest on runs that weren't added for it."]}}